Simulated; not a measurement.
{"formula": "Pb3CdF8", "space_group": "Pm-3m", "property": "refractive index and optical absorption", "method": {"name": "r²SCAN by independent particles, moved to HSE06's gap, without excitons, local fields, phonons or spin–orbit coupling", "program": "dft", "known_error": "In our tests on 54 crystals with direct gaps over 1.2 eV, it missed the refractive index measured below the gap by 3% on average, while Abbe numbers were about a quarter too high, and absorption near the edge was often only half the measured."}, "notes": ["The onsets share the error of HSE06's gap. In our tests on ten halides of Tl or Pb, HSE06 without spin–orbit coupling missed the measured gap by 0.3 eV on average, either way.", "In our tests on five halides of Tl or Pb, HSE06's gap with the coupling was 0.4 to 1.0 eV narrower than the measured one.", "The remaining notes are on the crystal's structure and ground state.", "Without spin–orbit coupling, the gap in r²SCAN of a halide of Tl or Pb is typically about 10% too narrow.", "With spin–orbit coupling a gap in r²SCAN is usually too narrow, so it needn't be nearer the real one than the gap without."], "caution": "Some of these results are doubtful; see the notes after them.", "values": {"refractive_index_at_long_wavelengths": 1.77, "electronic_permittivity": 3.14, "refractive_index_at_589_nm": 1.8, "abbe_number": 37, "onset_of_direct_absorption_at_1_per_μm_eV": 5.66, "onset_above_band_gap_eV": 0.02, "onset_of_direct_absorption_at_10_per_μm_eV": 6.04, "direct_absorption_at_589_nm_per_μm": 0, "efficiency_of_an_ideal_solar_cell_0.5_μm_thick_by_direct_absorption_percent": 0.0}, "structure": {"cell": {"a": 5.782}, "sites": [["Pb", "3c", 0, 0.5, 0.5], ["Cd", "1a", 0, 0, 0], ["F", "8g", 0.2386, 0.2386, 0.2386]], "relaxed_in": "r²SCAN", "starting_structure": "a calculated one from the Alexandria database"}, "ground_state": {"method": "r²SCAN", "program": "dft", "energy_above_hull_meV_per_atom": 14, "magnetic_order": "none"}, "notes_on_the_results": {"notes": ["Every transition is moved up by 0.96 eV, which makes the least direct gap 5.64 eV, as in HSE06. That is also its band gap.", "The transition across r²SCAN's least direct gap, at R, is allowed: its Kane energy 2|p|²/m is 1.37 eV, as a mean over polarisations. That is summed over the 3 transitions within about 0.03 eV of the lowest.", "Up to 13 eV, the mean ε₂, smoothed by 0.1 eV, has peaks of 4.5 at 6.3 eV, 4.3 at 7.9 eV, 5.1 at 9.5 eV and 3.5 at 11.1 eV.", "Spin–orbit coupling, which is left out, narrows the least direct gap by 0.27 eV, and may move the onsets by as much."]}, "run_times": {"this_property": ["HSE06 single point (12 atoms, 32 k-points): 9 s on 16 vCPUs (Intel Xeon).", "r²SCAN single point with independent-particle optics (12 atoms, 5×5×5 k-mesh, 99 bands, k·p interpolation between the k-points): 23 s on 4 vCPUs (AMD EPYC).", "r²SCAN single point with independent-particle optics (12 atoms, 5×5×5 k-mesh, 1 k-point for the optics, 25 empty bands): 8 s on 4 vCPUs (AMD EPYC).", "Together these used 4.5 vCPU-minutes."]}}